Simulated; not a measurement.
{"formula": "Cs2YbCl4", "space_group": "I4/mmm", "property": "surface energy and band edges", "of": {"face": "(0 0 1)", "termination": "Cl, with Cs at 0.27 Å beneath it as cut"}, "method": {"name": "r²SCAN+rVV10 on a slab, with HSE06 for the band edges that are marked so", "program": "dft", "known_error": "In our tests on ten faces, ionisation energies were on average 0.4 eV off in HSE06 and 0.8 in r²SCAN, and up to 1.1 and 1.7 too low (MgO), and seven faces' affinities 0.3 and 0.4 eV off on average, and up to 0.9 and 1.2; the surface energy is untested."}, "notes": ["The cut breaks 7.1 Cs–Cl (3.40 Å) bonds per nm², for the two new faces together.", "The slab is bare and stoichiometric. A learned potential (PET-OMat) chose its cut and starting positions, from which r²SCAN+rVV10 relaxed it, with its middle held. A reconstruction may have been missed.", "The remaining notes are on the crystal's structure and ground state.", "r²SCAN binds trivalent Yb too weakly, by about 0.6 eV for each Yb atom beyond its usual error, and divalent YbCl₂ by 0.4, in our tests against measurement.", "r²SCAN puts ytterbium's filled 4f states too high, so the real gap may be much wider than r²SCAN's.", "The ground state's two gaps alone don't show whether spin–orbit coupling has inverted the bands.", "With spin–orbit coupling a gap in r²SCAN+rVV10 is usually too narrow, unless the bands are inverted, so it needn't be nearer the real one than the gap without."], "caution": "Some of these results are doubtful; see the notes after them.", "structure": {"cell": {"a": 5.325, "c": 17.134}, "sites": [["Cs", "4e", 0, 0, 0.3571], ["Yb", "2a", 0, 0, 0], ["Cl", "4c", 0, 0.5, 0], ["Cl", "4e", 0, 0, 0.1585]], "relaxed_in": "r²SCAN+rVV10", "starting_structure": "a calculated one from the Materials Project", "slab": {"atoms": 21, "thickness_A": 25.7, "surface_cell": {"a": 5.32, "b": 5.32, "gamma": 90.0}}}, "values": {"surface_energy_J_per_m2": 0.16, "ionisation_energy_eV": 1.59, "electron_affinity_eV": 0.88, "ionisation_energy_hse06_eV": 3.5, "electron_affinity_hse06_eV": 0.67, "gap_at_face_eV": 0.7, "tensile_surface_stress_averaged_over_directions_N_per_m": 0.1, "outer_atoms_move_out_from_slab_middle_A": {"Cl": 0.0}}, "ground_state": {"method": "r²SCAN+rVV10", "program": "dft", "energy_above_hull_meV_per_atom": 6, "magnetic_order": "none"}, "notes_on_the_results": {"notes": ["The ionisation energy lies outside the usual range, so it may be wrong.", "The values leave out spin–orbit coupling, which takes the crystal's gap from 0.70 to 0.19 eV, and can move both band edges. If it inverts the bands, the real face may have states that cross the gap."]}, "run_times": {"this_property": ["The learned potential PET-OMat, first guess at the structure, which DFT may not use (7 atoms): 8 s on 4 vCPUs (AMD EPYC).", "The learned potential PET-OMat, screening and relaxations of candidate slabs, 3 runs (at most 128 atoms): from 20 s (1 face) to 7.3 min (14 faces) on 16 vCPUs (AMD EPYC), summing to 8.8 min.", "r²SCAN+rVV10 single point, 13 runs: from 13 s (21 atoms, 36 k-points, cell with vacuum) to 3.2 min (84 atoms, 32 k-points, cell with vacuum) on 16 vCPUs (AMD EPYC), summing to 16 min.", "r²SCAN+rVV10 single point, 5 runs: from 14 s (7 atoms, 144 k-points) to 37 s (14 atoms, 36 k-points, cell with vacuum) on 4 vCPUs (AMD EPYC), summing to 1.9 min.", "r²SCAN+rVV10 relaxation in a fixed cell, 7 runs (cell with vacuum): from 12 s (14 atoms, 25 k-points, 6 steps) to 6.0 min (84 atoms, 15 k-points, 5 steps) on 16 vCPUs (AMD EPYC), summing to 14 min.", "r²SCAN+rVV10 single point with band energies, 2 runs (cell with vacuum): 27 s (21 atoms, 36 k-points, bands at 17 k-points) and 5.1 min (84 atoms, 32 k-points, bands at 14 k-points) on 16 vCPUs (AMD EPYC).", "r²SCAN+rVV10 single point with band energies, 2 runs (7 atoms, bands at 1 k-point): 7 s (72 k-points) and 9 s (75 k-points) on 4 vCPUs (AMD EPYC).", "HSE06 single point, 2 runs: 34 s (7 atoms, 75 k-points) and 3.3 min (14 atoms, 16 k-points, cell with vacuum) on 16 vCPUs (AMD EPYC).", "HSE06 single point (56 atoms, 6 k-points, cell with vacuum): 2.4 h on 32 vCPUs (AMD EPYC).", "Together these used 90 vCPU-hours.", "These runs were for 5 cuts of its faces together."]}}